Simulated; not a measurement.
{"formula": "ScRu2Sn2", "space_group": "Pmmn", "property": "Mössbauer parameters", "of": {"nucleus": "99Ru"}, "method": {"name": "r²SCAN", "program": "dft", "known_error": "In our tests its isomer shifts missed 11 measured ones by 0.06 mm/s on average, of a range of 1.9."}, "notes": ["The parameters are for atoms at rest. Velocities are for the γ ray of 89.4 keV. The coupling is eQVzz, for the excited level's tabulated quadrupole moment Q of +231 mb (Stone, IAEA, INDC(NDS)-0833, 2021). A site's number counts its element's sites in the structure's order.", "The isomer shift is against Ru metal, from the density at the nucleus by a straight line that is fitted to the measured shifts of 11 sites. Four of those are complex ions, which we calculated in salts of our own choice. We haven't compared this nucleus's calculated couplings with measured ones.", "Spin–orbit coupling is left out, which can move the gradients at and beside Sn. In our tests it moved some heavy elements' by next to nothing, and Bi's in Bi₂Se₃ by over half."], "structure": {"origin_choice": 2, "cell": {"a": 4.41, "b": 4.503, "c": 9.633}, "sites": [["Sc", "2a", 0.25, 0.25, 0.1709], ["Ru", "2b", 0.25, 0.75, 0.0031], ["Ru", "2b", 0.25, 0.75, 0.3409], ["Sn", "2a", 0.25, 0.25, 0.4973], ["Sn", "2a", 0.25, 0.25, 0.8363]], "relaxed_in": "r²SCAN", "starting_structure": "a calculated one from the Alexandria database"}, "values": {"sites": {"Ru1": {"isomer_shift_mm_per_s": -0.54, "quadrupole_coupling_mm_per_s": -0.28, "Vzz_1e21_V_per_m2": -3.64, "asymmetry": 0.3, "Vzz_axis": "along b"}, "Ru2": {"isomer_shift_mm_per_s": -0.38, "quadrupole_coupling_mm_per_s": -0.09, "Vzz_1e21_V_per_m2": -1.13, "asymmetry": 0.02, "Vzz_axis": "along c"}}, "mean_isomer_shift_mm_per_s": -0.46}, "ground_state": {"method": "r²SCAN", "program": "dft", "energy_above_hull_meV_per_atom": 90, "magnetic_order": "none"}, "notes_on_the_results": {"notes": ["By Löwdin's projections, Ru1's d orbitals hold 7.60 electrons, and dxy + dx²−y² − (dxz + dyz)/2 − dz² is 0.00, with z along the axis of Vzz; Ru2's d orbitals hold 7.74 electrons, and dxy + dx²−y² − (dxz + dyz)/2 − dz² is +0.10, with z along the axis of Vzz. These counts move charge from anions to cations, so they compare only between sites with like neighbours, and to about 0.03 electron. A positive imbalance makes Vzz more positive, but uneven p orbitals, which aren't counted, often outweigh it."]}, "run_times": {"this_property": ["r²SCAN single point with electric field gradients, 2 runs (10 atoms): 15 s (990 k-points) and 22 s (2,028 k-points) on 16 vCPUs (AMD EPYC).", "r²SCAN single point (10 atoms, 486 k-points): 35 s on 4 vCPUs (AMD EPYC).", "Together these used 12 vCPU-minutes."]}}